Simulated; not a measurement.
{"material": "amorphous SiO₂/largely crystalline HfO₂ with an oxide layer of 75% Na and 25% Ti", "family": "dipole layers between amorphous silica and largely crystalline hafnia", "design": {"dopant": "Ti", "codopant": "Na", "share": 75}, "added_cations_1e14_per_cm2": {"Na": 5.44, "Ti": 1.81}, "method": "Learned potentials made this structure. NEP89 quenched the two films, and PET-MAD relaxed them, and then, with every mass set to 25 u, melted the middle of the stack at 5000 K, held it at 3200 K for 4.5 ps, cooled it to 1400 K in 9 ps and then to 100 K, and relaxed it. r²SCAN at 500 eV (PAW, Γ point, dipole correction) then relaxed it for up to 12 steps, towards 0.12 eV/Å. Atoms tagged 0 stayed where the potentials put them, and those tagged 2 moved as one body. The undoped stacks' and crystalline oxides' values were calculated beforehand in the DFT code, with the same PAW files. A threshold shift is the vacuum step of a blank, which is the same stack with a layer of HfO₂, less this stack's.", "check_against_measurements": "This method missed its check: for six elements, differences between mean shifts were 0.32 V off, where 0.25 was allowed and predicting no change gives 0.44. That supports a large change's direction, and not its size. The other quantities are unchecked. No measured shift was compared for Na. Measured with Ti alone, in other stacks: about +0.25 V for 1 nm of its oxide (Maeng et al., Applied Physics Letters 96, 082905, 2010).", "limits": "There is no silicon channel, gate metal or fixed charge, and the layer was put at the interface by hand. The potentials have no explicit long-range electrostatics. PET-MAD's energies favour large dipoles more than r²SCAN's do, so it probably exaggerates differences between layers. The slab's free faces can set its gap. The melt's height is fixed by an assumed volume for each oxide, which the added thickness mostly repeats.", "note": "This is one small glass. Its step scatters from glass to glass by 0.6 to 1.2 V, depending on the layer, so only the mean of many is a prediction. A state's shares are as the DFT code divides it among the atoms, and another division would give other shares.", "zero_of_the_shifts": "The blank only adds HfO₂ to HfO₂, which should shift nothing, yet its vacuum step lies 0.26 ± 0.05 V from that of the stack with no layer, for an unknown cause. So the zero of these shifts is unsure by about that much, and those from the blank were mostly more negative than the measured ones.", "threshold_shift_of_all_cells_V": {"mean": -1.309, "standard_error": 0.075, "cells": 128, "mean_from_the_stack_with_no_layer": -1.045}, "r2SCAN": {"vacuum_step_hafnia_less_silica_eV": -0.696, "slab_gap_eV": 3.819, "highest_filled_state_shares": {"O": 0.94, "Si": 0.0, "Hf": 0.02, "Na": 0.01, "Ti": 0.03}, "lowest_empty_state_shares": {"O": 0.24, "Si": 0.01, "Hf": 0.04, "Na": 0.01, "Ti": 0.71}, "threshold_shift_V": -0.949, "largest_force_left_eV_per_angstrom": 0.075, "dopants": {"Na": {"effective_coordination_number": 4.54, "oxygen_bond_angstrom": 2.39, "share_of_its_oxygens_on_Si": 0.5, "share_of_its_oxygens_on_Hf": 0.5}, "Ti": {"effective_coordination_number": 3.67, "oxygen_bond_angstrom": 1.809, "share_of_its_oxygens_on_Si": 0.43, "share_of_its_oxygens_on_Hf": 0.29}}, "Si_O_Si_bridges": 45, "oxygens_on_one_Si": 7, "O_O_bonds": 0}, "structure_from_the_learned_potentials": {"cell_angstrom": [10.5, 10.5, 28.0], "elements": "O Si Si O O Si Si O O Si O O Si O O O O O Si O O O O O O O O O Si O O Si O O O Si Si O O O Si O O O Si O O Si O O Si Si Si O Si O O O O Si O O Si Si Si O Si Si O O O O O O Hf O Hf Hf O O O O Hf Hf O Hf O O O O O O Hf Hf O O Hf Hf O O Hf O O Hf Hf O O O O Hf Hf O O Hf O O Hf O O O O O Hf O O Hf O Hf O Hf O O O O Hf O O O Hf O O O O Hf O O Na O O O Na Na Ti Na Na O Na O Ti", "tags": "011101000001011010001111010101010000000011110111101000111001010111011001112211222121221112221211221122122221111211211122121212111222221211221121111111111111111", "positions_angstrom": [[0.079, 10.281, 7.697], [8.842, 3.18, 11.232], [7.165, 5.499, 10.854], [1.255, 3.717, 9.847], [1.404, 2.57, 7.493], [6.969, 2.992, 9.13], [5.028, 10.358, 7.061], [2.867, 2.865, 5.383], [10.083, 4.404, 7.716], [9.795, 4.608, 6.105], [2.537, 8.238, 8.465], [8.47, 2.82, 9.685], [1.362, 2.436, 5.872], [8.648, 8.424, 11.928], [3.85, 7.82, 11.145], [9.0, 10.304, 5.538], [7.289, 7.007, 10.268], [5.268, 10.115, 8.64], [1.043, 3.939, 8.293], [8.203, 4.44, 5.754], [8.619, 9.088, 9.156], [2.037, 4.24, 14.488], [0.657, 9.048, 10.085], [0.04, 0.165, 12.492], [4.459, 1.349, 6.758], [1.747, 1.19, 10.622], [0.972, 0.906, 5.481], [6.176, 5.349, 12.121], [0.024, 10.211, 6.059], [7.007, 2.848, 17.422], [4.045, 9.175, 6.528], [3.706, 9.265, 11.94], [6.815, 3.069, 7.537], [0.403, 8.743, 5.538], [2.076, 5.134, 7.898], [9.358, 0.05, 8.749], [3.682, 5.298, 8.12], [0.218, 3.483, 5.344], [10.279, 6.094, 5.655], [7.656, 1.917, 5.418], [2.923, 4.283, 13.159], [4.502, 3.96, 13.482], [10.362, 2.859, 11.718], [8.385, 0.006, 14.153], [0.621, 7.326, 6.278], [3.851, 5.48, 9.766], [8.562, 4.788, 11.32], [5.665, 0.196, 10.068], [4.481, 0.038, 11.167], [2.228, 7.192, 6.068], [5.81, 4.983, 13.676], [4.264, 2.882, 6.229], [7.805, 0.562, 6.283], [8.265, 0.832, 7.828], [0.812, 10.372, 11.051], [6.008, 1.817, 9.842], [6.481, 4.438, 9.755], [6.435, 10.212, 6.279], [4.238, 3.925, 7.486], [3.02, 6.446, 10.859], [4.31, 6.599, 7.366], [1.54, 6.664, 10.219], [3.308, 7.849, 7.076], [1.334, 2.664, 11.058], [1.134, 7.846, 9.154], [9.91, 0.639, 10.123], [7.058, 3.302, 5.966], [7.907, 8.546, 10.518], [2.867, 5.666, 12.283], [5.545, 3.432, 5.349], [0.199, 7.421, 7.863], [8.008, 2.211, 12.239], [1.147, 4.554, 17.065], [4.188, 6.425, 16.882], [3.949, 3.939, 21.13], [0.067, 3.942, 22.604], [2.888, 0.708, 17.18], [2.768, 7.864, 17.393], [5.364, 5.694, 20.647], [2.834, 5.688, 20.842], [2.508, 0.437, 22.652], [9.259, 7.296, 18.957], [6.612, 2.188, 22.23], [10.452, 5.584, 18.307], [8.086, 5.689, 20.842], [6.613, 9.187, 22.23], [2.018, 1.25, 15.437], [4.304, 2.076, 16.895], [6.635, 7.59, 18.617], [7.758, 7.437, 22.654], [5.318, 3.942, 22.602], [5.361, 2.192, 20.644], [0.941, 2.898, 15.76], [1.364, 9.186, 22.232], [5.238, 6.318, 14.328], [6.756, 5.53, 17.108], [1.363, 5.688, 22.232], [3.95, 7.439, 21.131], [4.049, 7.605, 19.037], [0.032, 8.18, 14.161], [1.363, 2.188, 22.23], [0.067, 0.441, 22.603], [6.612, 0.381, 18.364], [9.2, 3.939, 21.13], [9.199, 7.44, 21.13], [0.066, 7.443, 22.606], [0.112, 2.192, 20.646], [10.117, 2.481, 14.316], [1.444, 2.025, 17.822], [4.699, 8.003, 15.126], [5.342, 5.946, 18.483], [2.836, 9.188, 20.842], [9.242, 5.71, 16.68], [5.487, 2.124, 18.471], [7.758, 0.437, 22.653], [9.413, 3.976, 19.054], [7.913, 4.111, 16.294], [4.604, 4.043, 18.896], [2.508, 7.435, 22.654], [2.835, 2.19, 20.841], [6.24, 8.62, 16.352], [8.085, 9.189, 20.842], [10.345, 8.998, 18.468], [2.509, 3.938, 22.656], [6.945, 4.217, 14.53], [9.199, 0.439, 21.129], [9.505, 0.367, 18.964], [5.531, 9.288, 18.406], [9.156, 8.978, 16.914], [3.948, 0.439, 21.129], [5.316, 0.443, 22.603], [0.114, 5.693, 20.648], [8.085, 2.19, 20.84], [5.316, 7.442, 22.605], [7.88, 7.424, 16.862], [0.113, 9.192, 20.646], [1.58, 9.636, 17.687], [4.066, 0.474, 19.009], [6.614, 5.688, 22.232], [5.364, 9.192, 20.647], [1.136, 7.208, 18.246], [4.456, 9.155, 13.409], [7.759, 3.938, 22.654], [10.166, 2.177, 18.547], [4.047, 9.461, 16.886], [2.702, 7.848, 15.383], [7.987, 0.432, 16.555], [9.539, 2.681, 16.695], [6.8, 9.775, 10.766], [2.516, 3.137, 12.066], [3.684, 4.24, 16.409], [1.608, 9.732, 14.229], [8.938, 8.585, 13.804], [0.926, 6.338, 14.978], [4.644, 3.479, 10.975], [7.96, 7.443, 14.803], [6.342, 0.195, 13.019], [2.161, 9.648, 11.992], [9.344, 1.291, 13.255]]}, "structure_after_r2SCAN": {"cell_angstrom": [10.5, 10.5, 28.0], "elements": "O Si Si O O Si Si O O Si O O Si O O O O O Si O O O O O O O O O Si O O Si O O O Si Si O O O Si O O O Si O O Si O O Si Si Si O Si O O O O Si O O Si Si Si O Si Si O O O O O O Hf O Hf Hf O O O O Hf Hf O Hf O O O O O O Hf Hf O O Hf Hf O O Hf O O Hf Hf O O O O Hf Hf O O Hf O O Hf O O O O O Hf O O Hf O Hf O Hf O O O O Hf O O O Hf O O O O Hf O O Na O O O Na Na Ti Na Na O Na O Ti", "tags": "011101000001011010001111010101010000000011110111101000111001010111011001112211222121221112221211221122122221111211211122121212111222221211221121111111111111111", "positions_angstrom": [[0.079, 10.281, 7.697], [8.745, 3.355, 11.194], [7.037, 5.615, 10.808], [1.245, 3.762, 9.848], [1.404, 2.57, 7.493], [6.918, 3.059, 9.129], [5.028, 10.358, 7.061], [2.867, 2.865, 5.383], [10.083, 4.404, 7.716], [9.795, 4.608, 6.105], [2.537, 8.238, 8.465], [8.432, 2.938, 9.652], [1.362, 2.436, 5.872], [8.57, 8.463, 11.908], [3.767, 7.922, 11.092], [9.0, 10.304, 5.538], [7.148, 7.115, 10.21], [5.268, 10.115, 8.64], [1.043, 3.939, 8.293], [8.203, 4.44, 5.754], [8.581, 9.119, 9.161], [1.849, 4.534, 14.425], [0.63, 9.128, 10.04], [-0.1, 0.246, 12.468], [4.459, 1.349, 6.758], [1.654, 1.27, 10.652], [0.972, 0.906, 5.481], [6.028, 5.494, 12.062], [0.024, 10.211, 6.059], [6.704, 3.396, 17.448], [4.045, 9.175, 6.528], [3.602, 9.365, 11.886], [6.815, 3.069, 7.537], [0.403, 8.743, 5.538], [2.076, 5.134, 7.898], [9.358, 0.05, 8.749], [3.682, 5.298, 8.12], [0.218, 3.483, 5.344], [10.279, 6.094, 5.655], [7.656, 1.917, 5.418], [2.804, 4.422, 13.146], [4.38, 4.094, 13.45], [10.25, 2.986, 11.68], [8.107, 0.227, 14.021], [0.621, 7.326, 6.278], [3.816, 5.539, 9.762], [8.462, 4.958, 11.273], [5.613, 0.262, 10.053], [4.376, 0.128, 11.09], [2.228, 7.192, 6.068], [5.615, 5.206, 13.623], [4.264, 2.882, 6.229], [7.805, 0.562, 6.283], [8.265, 0.832, 7.828], [0.723, 10.442, 11.053], [5.958, 1.877, 9.816], [6.397, 4.504, 9.729], [6.435, 10.212, 6.279], [4.238, 3.925, 7.486], [2.97, 6.528, 10.817], [4.31, 6.599, 7.366], [1.475, 6.72, 10.208], [3.308, 7.849, 7.076], [1.243, 2.741, 11.085], [1.11, 7.901, 9.144], [9.855, 0.695, 10.11], [7.058, 3.302, 5.966], [7.822, 8.615, 10.512], [2.775, 5.769, 12.234], [5.545, 3.432, 5.349], [0.199, 7.421, 7.863], [7.854, 2.415, 12.166], [0.801, 5.037, 16.96], [3.873, 6.931, 16.751], [3.529, 4.517, 20.979], [-0.353, 4.52, 22.454], [2.588, 1.2, 17.034], [2.398, 8.414, 17.203], [4.945, 6.272, 20.496], [2.415, 6.267, 20.691], [2.089, 1.016, 22.502], [8.884, 7.867, 18.798], [6.193, 2.766, 22.08], [10.151, 6.134, 18.18], [7.666, 6.267, 20.692], [6.194, 9.765, 22.08], [1.769, 1.676, 15.27], [3.963, 2.626, 16.759], [6.265, 8.128, 18.591], [7.338, 8.015, 22.504], [4.898, 4.52, 22.452], [4.942, 2.77, 20.494], [0.651, 3.265, 15.619], [0.944, 9.764, 22.081], [4.944, 6.518, 14.214], [6.424, 6.065, 17.061], [0.944, 6.266, 22.082], [3.53, 8.017, 20.981], [3.642, 8.149, 18.875], [-0.297, 8.462, 14.348], [0.944, 2.766, 22.08], [-0.352, 1.02, 22.453], [6.206, 0.914, 18.217], [8.781, 4.517, 20.98], [8.78, 8.018, 20.98], [-0.353, 8.021, 22.456], [-0.307, 2.77, 20.496], [9.897, 2.583, 14.23], [1.078, 2.492, 17.632], [4.501, 8.214, 15.076], [4.987, 6.491, 18.384], [2.416, 9.766, 20.692], [8.916, 6.27, 16.602], [5.115, 2.673, 18.349], [7.339, 1.015, 22.502], [9.033, 4.548, 18.889], [7.626, 4.642, 16.311], [4.181, 4.604, 18.764], [2.088, 8.014, 22.504], [2.415, 2.768, 20.691], [5.89, 9.07, 16.32], [7.665, 9.767, 20.692], [9.995, 9.568, 18.319], [2.09, 4.516, 22.505], [6.797, 4.56, 14.5], [8.779, 1.018, 20.978], [9.146, 0.948, 18.806], [5.147, 9.815, 18.292], [8.776, 9.549, 16.802], [3.529, 1.017, 20.979], [4.897, 1.021, 22.452], [-0.305, 6.271, 20.497], [7.666, 2.768, 20.69], [4.897, 8.02, 22.455], [7.562, 7.942, 16.884], [-0.306, 9.77, 20.496], [1.202, 10.158, 17.45], [3.669, 1.026, 18.873], [6.194, 6.266, 22.081], [4.944, 9.77, 20.497], [0.788, 7.78, 18.14], [4.368, 9.314, 13.323], [7.34, 4.516, 22.504], [9.812, 2.746, 18.396], [3.697, 9.969, 16.748], [2.462, 8.25, 15.208], [7.629, 0.963, 16.426], [9.212, 3.225, 16.528], [6.75, 9.871, 10.776], [2.384, 3.215, 12.131], [3.148, 4.768, 16.576], [1.338, 10.021, 14.192], [8.655, 8.822, 13.79], [0.833, 6.652, 14.752], [4.588, 3.534, 11.024], [7.512, 7.851, 14.776], [6.055, 0.386, 13.066], [2.051, 9.721, 11.984], [9.159, 1.418, 13.143]]}, "run_times": ["melt and quench of 2 cells with the learned potential PET-MAD, 64 runs (159 atoms): 2,550 to 6,234 s each on 4 vCPUs (AMD EPYC, Intel Xeon).", "r²SCAN relaxation, 128 runs (159 atoms): 99 to 938 s each on 16 vCPUs (AMD EPYC, Intel Xeon).", "HSE06 single point, 4 runs (159 atoms): 542 to 815 s each on 16 vCPUs (AMD EPYC, Intel Xeon)."]}